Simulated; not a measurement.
{"formula": "BiOCl", "space_group": "P4/nmm", "property": "point defect", "of": {"defect": "interstitial O"}, "method": {"name": "r²SCAN+rVV10 supercell at one k-point, searched from several starting structures in PBEsol, relaxed in VASP, given its energies by single points in our DFT code, corrected for its size, and set against HSE06's band edges", "program": "VASP 6.6.1 for the supercells' structures, with our DFT code for their energies, our DFT code for the band edges and the permittivity, and pydefect 0.10.1 for the correction", "known_error": "This sort of defect wasn't checked systematically, but donors' levels deeper than 0.1 eV were 0.4 eV from measured ones on average, and anion vacancies' 0.6 eV; formation energies were 0.5 eV off for Schottky and Frenkel pairs, nearly all in halides, and a like calculation of neutral oxygen vacancies was 0.8 eV off. All those tests but the oxygen vacancies' had VASP's energies for the supercells, and not our DFT code's. The cells weren't relaxed again in our DFT code, which would usually change the energies only slightly. A capture's relaxation and emission peak are more sensitive to that."}, "notes": ["Charges from +2 to −2 were calculated, in a supercell of 48 atoms whose images lie 10.7 Å apart. There, at one mean-value k-point, away from Γ, VASP relaxed 18 defect structures with PBEsol, and then, with r²SCAN+rVV10, the best at each charge that the defect held. A relaxation stops, often at its first step in the second functional, once it is predicted to gain under 4 meV more in the first or 8 meV in the second, and that gain is counted. One that runs out of steps may have up to 50 meV left. The size correction (after Kumagai and Oba) uses a static permittivity of 12 to 59 by axis.", "Cl₂ and O₂ are taken as no richer than at 1000 K and 1 bar, and all else is at 0 K.", "The remaining notes are on the crystal's structure and ground state.", "Without spin–orbit coupling, a wide gap in r²SCAN+rVV10 of an oxide of Bi is typically within about 10% of the measured edge of absorption.", "With spin–orbit coupling a gap in r²SCAN+rVV10 is usually too narrow, so it needn't be nearer the real one than the gap without."], "caution": "Some of these results are doubtful; see the notes after them.", "structure": {"origin_choice": 2, "cell": {"a": 3.887, "c": 7.377}, "sites": [["Bi", "2c", 0.25, 0.25, 0.17], ["O", "2a", 0.75, 0.25, 0], ["Cl", "2c", 0.25, 0.25, 0.6492]], "relaxed_in": "r²SCAN+rVV10", "starting_structure": "a measured one from the Crystallography Open Database"}, "values": {"host_band_gap_eV": 3.58, "stable_charges": [2, 1, 0, -2], "transition_levels": [{"charges": "+2/+1", "above_valence_band_eV": 0.05, "below_conduction_band_eV": 3.53}, {"charges": "+1/0", "above_valence_band_eV": 0.68, "below_conduction_band_eV": 2.9}, {"charges": "0/-2", "above_valence_band_eV": 2.55, "below_conduction_band_eV": 1.03}], "formation_energy_with_fermi_level_at_valence_band_top_eV": {"+2": 1.68, "+1": 1.73, "0": 2.4, "-1": 5.25, "-2": 7.5}, "formation_energy_with_fermi_level_in_mid_gap_eV": 2.4, "growth_for_these_energies": {"favours_the_defect": "most", "chemical_potentials_from_elements_at_0_K_eV": {"O": -1.1}, "in_equilibrium_with": ["O₂ gas at 1000 K and 1 bar"]}, "opposite_growth": {"chemical_potentials_from_elements_at_0_K_eV": {"O": -2.87}, "in_equilibrium_with": ["elemental Bi", "solid BiCl₃ from our own calculations"], "adds_to_formation_energy_eV": 1.77}, "unpaired_electrons": {"+2": 0, "+1": 1, "0": 0, "-2": 0}, "capture_of_a_carrier": {"charge_before": -2, "captures": "hole", "zero_phonon_line_eV": 2.25, "relaxation_energy_eV": null, "mean_phonon_energy_meV": null, "huang_rhys_factor": null, "classical_barrier_to_nonradiative_capture_eV": null, "emission_peak_if_radiative_eV": null, "emission_width_at_300_K_eV": null}}, "ground_state": {"method": "r²SCAN+rVV10", "program": "our DFT code", "energy_above_hull_meV_per_atom": 0, "magnetic_order": "none"}, "notes_on_the_results": {"notes": ["Aligned by the mean electrostatic potential, HSE06's valence-band top lies 0.43 eV below r²SCAN+rVV10's, and its conduction-band bottom 0.18 eV above r²SCAN+rVV10's, whose gap is 2.96 eV with the supercell's settings. These values leave out spin–orbit coupling, which narrows the ground state's gap by 0.33 eV. Unless it is said below, a deep level stays put while those edges move, so its depth changes by that edge's shift.", "The formation energies and levels are from single points in our DFT code with r²SCAN+rVV10, at the same k-point, on the structures that VASP relaxed: the perfect cell's and the defect's at charges of +2, +1, 0, −1 and −2. The elements' energies are our DFT code's too, as the chemical potentials are. The structures, the spins, the orbitals that decide which states count and the relaxation that follows a capture are VASP's. So are r²SCAN's own gap and band edges above.", "The level (0/−2) takes more than one electron at once (negative U), and there the charge −1 lies 0.30 eV higher.", "At a charge of −2, it has 2 Bi at 2.07 Å, and 2 Cl atoms have moved 0.7 Å away from it. At a charge of 0, it has 1 Cl at 1.67 Å, and one Cl atom has moved 0.9 Å away from it. At a charge of +1, with one unpaired electron and 46% of the atoms' spin on one O and one Cl, it has 1 Cl at 1.62 Å, and one Cl atom has moved 0.8 Å away from it. At a charge of +2, it has 1 Cl at 1.65 Å.", "From its element at 0 K, whatever else that would form, it costs 1.10 eV less.", "At a charge of −2 the defect can capture a hole from the valence-band top, which frees 2.25 eV. The energy that the atoms then give to phonons is too sensitive to the small forces that were left on the initial structure, so it isn't given, and nor is what follows from it. Any error in HSE06's gap passes into these energies. This capture is at the level (−1/−2), 2.25 eV above the valence-band top and 1.34 eV below the conduction-band bottom. That isn't among the levels above, since the state at a charge of −1 misses being stable by 0.30 eV where it comes nearest. In that state, with one unpaired electron and 85% of the atoms' spin on one O and one Cl, it has 1 Cl at 2.15 Å, 2 Bi at 2.25 to 2.28 Å and 2 O at 2.30 to 2.61 Å, and one Cl atom has moved 1.0 Å away from it.", "That near the valence-band top, and at so high a charge, (+2/+1) may not lie in the gap at all, given the error of the correction for the cell's size.", "The level (+2/+1) lies inside r²SCAN's own valence band, and would leave the gap if it moved with that edge to HSE06's. Each charge's spin was chosen at a k-point that splits degenerate levels, and in PBEsol unless another came close there, so a higher one may be the true one. Only its likeliest places were calculated, so a lower one may have been missed. Only the nearest neighbours are listed, so longer bonds may be left out. In such a compound of Bi, HSE06's gap may be too wide as well as too narrow, and the levels' depths err with it. The edges' error also passes into the formation energies of charged states, and of those with a shallow or localised carrier."]}, "run_times": {"this_property": ["Our DFT code, r²SCAN single point, 2 runs (6 atoms): 3 s (72 k-points) and 6 s (384 k-points) on 4 vCPUs (AMD EPYC).", "Our DFT code, r²SCAN single point with band energies, 4 runs (6 atoms, 72 k-points): from 4 s (bands at 10 k-points) to 7 s (bands at 51 k-points) on 4 vCPUs (AMD EPYC), summing to 22 s.", "Our DFT code, HSE06 single point with band energies (6 atoms, 75 k-points, bands at 4 k-points): 16 s on 16 vCPUs (AMD EPYC).", "Our DFT code, r²SCAN single point with band energies (6 atoms, 216 k-points, bands at 4 k-points): 6 s on 4 vCPUs (AMD EPYC).", "Our DFT code, r²SCAN DFPT Γ-point phonons, permittivity and Born charges with their ground state (6 atoms, 72 k-points, further k-points of its own for the field's response): 26 s on 4 vCPUs (AMD EPYC).", "Our DFT code, r²SCAN DFPT Γ-point phonons with their ground state (6 atoms, 300 k-points): 18 s on 16 vCPUs (AMD EPYC).", "pydefect, finite-size charge corrections, 19 runs: 2 to 3 s each on 4 vCPUs (AMD EPYC), summing to 43 s.", "Our DFT code, r²SCAN+rVV10 single point, 6 runs (1 k-point): from 27 s (49 atoms, charged cell) to 52 s (49 atoms, spin-polarised, charged cell) on 4 vCPUs (Intel Xeon), summing to 3.7 min.", "Our DFT code, r²SCAN+rVV10 single point with band energies (6 atoms, 216 k-points, bands at 4 k-points): 13 s on 4 vCPUs (Intel Xeon).", "Its runs, timed or not, include those on the perfect crystal, and any on an element, but not those behind its hull of competing phases."]}}